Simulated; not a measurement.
{"formula": "VCrPt14", "space_group": "P4/mmm", "property": "Bader charges", "method": {"name": "r²SCAN, with Bader's analysis of the density", "program": "our DFT code", "known_error": "In our tests on over 100 crystals, our DFT code's and VASP's mean charges of an element differed by 0.01 e in the median, and by about 0.3 e at most, in perchlorates, where our DFT code's match a calculation with all the electrons."}, "notes": ["Sites are numbered by element in the order of the structure's list, and are given only where an element's atoms differ by 0.05 e or more.", "A Bader charge is not an oxidation state: in a salt it's usually smaller, and in an alloy it also counts how the atoms share the space.", "Our own script averages the atoms' charges, and gives any maximum of the density on a bond between two like atoms of a non-metal or metalloid to those atoms.", "Electrons between the atoms, as in an electride, count as an atom's unless the density has a maximum there.", "The values leave out spin–orbit coupling.", "The remaining notes are on the crystal's structure and ground state.", "r²SCAN puts the magnetic metals Cr, Fe and Co too low in energy beside many of their compounds, so one that has been made can seem unstable, most of all where that element is among its competing phases.", "r²SCAN can give a metal moments that are too large, or that the real one lacks, and can choose the wrong order."], "caution": "The crystal's structure or ground state is in some doubt; see the notes after the results.", "structure": {"cell": {"a": 5.519, "c": 7.886}, "sites": [["V", "1a", 0, 0, 0], ["Cr", "1c", 0.5, 0.5, 0], ["Pt", "1b", 0, 0, 0.5], ["Pt", "1d", 0.5, 0.5, 0.5], ["Pt", "2e", 0, 0.5, 0.5], ["Pt", "2f", 0, 0.5, 0], ["Pt", "8r", 0.2492, 0.2492, 0.2408]], "relaxed_in": "r²SCAN", "starting_structure": "a calculated one from the Alexandria database"}, "values": {"mean_charges_e": {"V": 1.46, "Cr": 1.22, "Pt": -0.19}, "charges_of_unlike_sites_e": {"Pt1": -0.05, "Pt2": -0.08, "Pt3": -0.05, "Pt4": -0.32, "Pt5": -0.23}, "mean_basin_volumes_Å3": {"V": 8.9, "Cr": 9.2, "Pt": 15.9}}, "ground_state": {"method": "r²SCAN", "program": "our DFT code", "energy_above_hull_meV_per_atom": 15, "magnetic_order": "antiferromagnetic", "kind_of_order_is_decided_in_this_method": false}, "notes_on_the_results": {"notes": ["The remaining notes are on the crystal's structure and ground state.", "The magnetic order is undecided, since the lowest states are too close to rank with confidence."]}, "run_times": {"this_property": ["Our DFT code, r²SCAN single point with Bader charges (32 atoms, 432 k-points, spin-polarised): 10 min on 16 vCPUs (Intel Xeon)."]}}